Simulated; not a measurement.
{"what": "the C 1s XPS line, atom by atom", "series": ["the C 1s line in this stack, by the atom's bonds and depth, with typical atoms of the commonest and the most unlike bondings", "the C 1s line of C in each bonding at an interface, from that of the TaC electrode there, by the stack"], "stack": "monoclinic HfO₂(001) between TaC(001) electrodes", "model": "The clean cell has 310 atoms and an area of 132 Å², with sides of 11.5 and 11.6 Å. It repeats the electrode and the oxide with no vacuum, so it's a shorted capacitor with two interfaces, whose outer planes of metal are 19.3 Å apart. The electrode is 5 atomic planes of rock-salt TaC(001). It's strained by +1.8% and +0.5% in the plane, to fit the oxide, which has r²SCAN's lattice. The oxide has its exact formula, with no further oxygen for the electrode. From interface 1 to 2, its planes of 10 cations have 13, 17, 20, 20, 20, 18 and 12 O atoms before, between and after them. The electrode has drawn O outwards, so that the oxide's outer layers are rebuilt and have O vacancies of their own. The learned potential PET-MAD annealed its faces from 2200 K, with springs that kept the electrode whole and the layers from mixing. r²SCAN took the lowest of 2 such stacks, tried 14 local disturbances on it (none of the last round lowered it by over 0.06 eV), and relaxed its atoms and period. It is one model, and a real interface has many structures. ", "method": "XPS binding energies by ΔSCF in VASP 6.6.1, with plane waves to 420 eV and PAW potentials, in the meta-GGA r²SCAN, the meta-GGA LAK and the GGA PBEsol, each self-consistent. A binding energy is the total energy with one core electron taken from one atom, less the ground state's, with the atoms held. The valence electrons relax about the hole. The hole is spherical and has no spin, and the other core electrons are frozen, so there are no multiplets, spin–orbit splittings, satellites or widths. The structures were relaxed beforehand in our DFT code's r²SCAN. The runs have the one k-point (¼, ¼, 0), 0.2 eV of Gaussian smearing and no spin. The electron goes to the Fermi level, so the cell stays neutral. The hole's periodic images are removed by this study's own model of a Gaussian charge between grounded plates, with the oxide's calculated optical permittivity. The metal's electrons screen the hole, partly on its own atom, whose gain is counted in the bands within about 1 eV of the Fermi level. Holes are made only in the metal and within about 5.5 Å of it, since in so small a cell a further one and its images can pull the oxide's conduction band down to the Fermi level. The PAW files are C, Hf_sv_GW, O and Ta_sv_GW. Where mixing didn't settle, a run went on by direct minimisation, and any error from FEXCP is that first try's.", "known_errors": "Against measurements, this study's HSE06 values (r²SCAN's at metals) were off on average by 0.32 eV (28.4%) in 55 shifts of atoms at interfaces or defects (with the right sign in 50 of the 51 of 0.3 eV or more), 0.33 eV (12.1%) in 16 shifts between layers (with the right sign in 16 of the 16 of 0.3 eV or more) and 0.42 eV (42% of a typical shift of 1 eV) in 38 lines counted from another element's or from a metal's Fermi level. Our marks are 25% with nine right signs in ten for each of the first two groups, and 0.5 eV for the third. By those, the first misses. Without GeO₂'s values, whose miss led us to change Ge's PAW file, the first group was 0.29 eV (26.6%) off, and the first misses. 49 more measured values have no calculated one. A measured peak's assignment to a bonding is itself often inferred, and some were measured on another shell, as Ga's and Ge's 3d. As a test of the frozen core, HSE06's shifts between gas molecules were set against all-electron ΔSCF in PySCF: C 1s was, on average over 6 shifts, 0.09 eV (2%) off, mostly too large. The oxide's binding energies include this model's interface dipole, and are probably too high: against 18 measurements, such stacks' barriers for electrons in our DFT code's HSE06 were 0.8 eV off on average (25%) with oxidised interfaces and 1.3 eV (42%) with stoichiometric ones, mostly too low. In r²SCAN, in two stacks on Ru, a 4 × 4 mesh of k-points lowered the metal's line by 0.12 to 0.13 eV, which can be most of a metal atom's shift, and six of the oxide's by up to 0.06 eV (6% of a shift of 1 eV). In four stacks, twice the area moved eight of the oxide's lines by −0.07 to +0.12 eV. It raised most those whose hole draws part of an electron into the oxide, as happens where the barrier is low. ", "conventions": "A shift is positive where the binding energy is higher, and counts from a layer's mean line in the clean stack: C 1s from that of the electrode. A mean line is that of the layer's regular inner atoms, with their mean initial state and the mean screening of up to three of them. In the oxide they are those 3 to 5.5 Å from the metal, which screens them more than it would a thick film, and so unevenly that this zero is uncertain by a few tenths of an eV. A shift's initial-state part is that of the core's Kohn–Sham level in the ground state, and its final-state part is the rest, which comes from how the hole is screened. Each binding energy is calculated as a difference from the same line in a gas, and put on an absolute scale by the measured C 1s at 290.91 eV in CH₄ (as given in Huang, J. Chem. Theory Comput., 20, 7990, 2024). A shift uses no measured value. Bader charges are our DFT code's, in r²SCAN, without the hole. Atoms keep their numbers in the clean stack. A depth counts from the plane that divides two layers, which an interface's own atoms can lie on either side of.", "mean_lines": [{"line": "C 1s", "layer": "electrode", "inner_atoms": 13, "of_which_a_hole_counts_in_the_mean": 1, "shift_eV": "the zero", "C 1s binding energy from the Fermi level, eV": {"r²SCAN": 283.01, "LAK": 283.03, "PBEsol": 283.34}, "standard_deviation_of_their_initial_state_shifts_in_PBEsol_eV": 0.05}], "atoms_with_a_hole": [{"atom": "C9", "place": "in the electrode's outer plane at interface 2", "bonds_angstrom": {"Hf299": 2.226, "Ta43": 2.233, "Ta21": 2.303, "Ta20": 2.312, "Ta13": 2.372, "Ta14": 2.412}, "bader_charge": -2.02, "C 1s shift, eV": {"r²SCAN": -0.16, "LAK": -0.18, "PBEsol": -0.15}, "parts_of_PBEsol's_shift_eV": {"initial_state": -0.14, "final_state": -0.01}, "C 1s binding energy from the Fermi level, eV": {"r²SCAN": 282.84, "LAK": 282.85, "PBEsol": 283.19}}, {"atom": "C4", "place": "in the electrode's outer plane at interface 2", "bonds_angstrom": {"Ta14": 2.159, "Ta36": 2.172, "Ta24": 2.247, "Ta15": 2.293, "Ta6": 2.308}, "bader_charge": -1.79, "C 1s shift, eV": {"r²SCAN": -0.65, "LAK": -0.72, "PBEsol": -0.61}, "parts_of_PBEsol's_shift_eV": {"initial_state": -0.51, "final_state": -0.1}, "C 1s binding energy from the Fermi level, eV": {"r²SCAN": 282.35, "LAK": 282.31, "PBEsol": 282.73}}, {"atom": "C69", "place": "4.4 Å into the electrode from the electrode's outer plane at interface 2", "bonds_angstrom": {"Ta49": 2.208, "Ta101": 2.209, "Ta76": 2.266, "Ta72": 2.266, "Ta73": 2.268, "Ta77": 2.274}, "bader_charge": -1.99, "C 1s shift, eV": {"r²SCAN": -0.01, "LAK": -0.01, "PBEsol": 0.0}, "parts_of_PBEsol's_shift_eV": {"initial_state": 0.0, "final_state": 0.0}, "C 1s binding energy from the Fermi level, eV": {"r²SCAN": 283.0, "LAK": 283.02, "PBEsol": 283.34}}], "agreement_of_the_functionals_on_those_shifts": {"margin": 0.1, "all methods": {"on_each_atom's_sign": {"agree": 2, "disagree": 0, "too_close_to_tell": 1}, "on_each_pair's_order": {"agree": 3, "disagree": 0}}, "LAK against r²SCAN": {"on_each_atom's_sign": {"agree": 2, "disagree": 0, "too_close_to_tell": 1}, "on_each_pair's_order": {"agree": 3, "disagree": 0}, "mean_difference": -0.03, "mean_absolute_difference_as_percent_of_the_mean_size": 11.0, "mean_absolute_difference_in_changes_between_atoms_as_percent_of_their_mean_size": 10.9}, "PBEsol against r²SCAN": {"on_each_atom's_sign": {"agree": 2, "disagree": 0, "too_close_to_tell": 1}, "on_each_pair's_order": {"agree": 3, "disagree": 0}, "mean_difference": 0.02, "mean_absolute_difference_as_percent_of_the_mean_size": 7.3, "mean_absolute_difference_in_changes_between_atoms_as_percent_of_their_mean_size": 4.7}}, "PBEsol's initial-state shifts of all the C atoms, with no hole": [{"layer": "electrode", "bonded_to": "five Ta and one Hf", "atoms": 10, "mean_eV": -0.08, "range_eV": [-0.21, 0.2]}, {"layer": "electrode", "bonded_to": "five Ta", "atoms": 16, "mean_eV": -0.23, "range_eV": [-0.51, 0.05]}, {"layer": "electrode", "bonded_to": "six Ta", "atoms": 39, "mean_eV": 0.01, "range_eV": [-0.09, 0.14]}], "median minutes for one hole on 32 CPUs, with each functional starting from the last one's orbitals": {"PBEsol": 12.3, "r²SCAN": 7.3, "LAK": 11.5}, "run_times": ["single points of the ground state in VASP, in PBEsol, then r²SCAN, then LAK (310 atoms): 1,476 s on 32 vCPUs (AMD EPYC).", "single points with a core hole in VASP, in PBEsol, then r²SCAN, then LAK, 3 runs (310 atoms): 1,562 to 1,896 s each on 32 vCPUs (AMD EPYC, Intel Xeon)."]}